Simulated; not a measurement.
{"formula": "Ge3N4", "space_group": "Fd-3m", "property": "the elastic constants, and the bulk, shear and Young's moduli", "method": {"name": "small strains, starting from the crystal as relaxed in PBEsol", "program": "our DFT code", "run_in": "PBEsol", "as_run": ["Our DFT code strained the relaxed crystal, in PBEsol."], "in_general": "The cell is strained slightly along each independent direction, its atoms are relaxed, and the elastic constants are read from the stresses, in the ground state's own method and magnetic order. The moduli are Hill's means for a dense polycrystal at 0 K. They say how a perfect crystal gives at first, and nothing of when it yields or breaks. Our DFT code, VASP or ABINIT gives the forces and stresses, and our own scripts fit the constants to them. Outside our DFT code they also relax the atoms, and they correct VASP's stress for its cutoff."}, "notes": ["Our DFT code strained the relaxed crystal, in PBEsol."], "values": {"bulk_modulus_in_GPa": 234, "shear_modulus_in_GPa": 167, "Young's_modulus_in_GPa": 405}, "structure": {"origin_choice": 2, "cell": {"a": 8.231}, "sites": [["Ge", "8a", 0.125, 0.125, 0.125], ["Ge", "16d", 0.5, 0.5, 0.5], ["N", "32e", 0.2581, 0.2581, 0.2581]], "relaxed_in": "PBEsol", "starting_structure": "a calculated one from the Materials Project"}, "notes_on_the_results": {"notes": ["Elastic constants in GPa (atoms relaxed under strains of about 1%): C₁₁ = 378, C₁₂ = 161, C₄₄ = 224.", "A polycrystal, by Hill's mean: bulk modulus 234 GPa, shear modulus 167 GPa, Young's modulus 405 GPa, Poisson's ratio 0.21."]}, "run_times": {"this_calculation": ["Our DFT code, PBEsol relaxation in a fixed cell for the elastic constants, 2 runs (14 atoms, 5×5×5 k-mesh): 30 s (4 steps) and 34 s (5 steps) on 4 vCPUs (AMD EPYC)."]}}